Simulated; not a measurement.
{"formula": "TbSnGe", "space_group": "Cmcm", "property": "electron–phonon coupling and superconductivity", "method": {"name": "Harmonic phonons and their coupling to the electrons by linear response in r²SCAN, without spin–orbit coupling, and then the isotropic Eliashberg equations, with an assumed μ* of 0.13, the conventional value (arXiv:cond-mat/9604124), which we take at the phonons' root mean square energy", "program": "our DFT code", "known_error": "In our tests on 39 superconductors it gave 0.3 to 5.5 times the measured transition temperature, and typically 1.3 times, on 20 its λ was typically 1.5 times the value inferred from experiment, and a few metals that hardly superconduct, or don't, got transitions of up to 12 K, but no crystal in those tests has 4f moments."}, "notes": ["The mesh of phonons stands for a supercell 12 Å wide. The electrons' smearing of 0.4 eV, with which the phonons were calculated, can hide a weak charge-density wave. For the sums over the Fermi surface, the phonons and their coupling were interpolated onto a much denser mesh.", "The 4f moments of Tb, which would break the pairs and could remove any transition, are left out.", "Our own script gets the gap at 0 K, which is Δ and not 2Δ, from the isotropic transition by Mitrović's fit, the coherence length from that gap, and the penetration depth from λ and the plasma energy, as means over directions for a crystal without defects.", "The remaining notes are on the crystal's structure and ground state.", "Tb is calculated as trivalent, with its 4f electrons held in the core, so their moment and levels are left out. Its PAW file is pslibrary's, regenerated with an added f projector that was set by agreement with VASP.", "The ground state's values with spin–orbit coupling are our DFT code's without it, plus the changes that VASP finds in r²SCAN, since our DFT code can't add it with our PAW files that hold 4f electrons in the core."], "caution": "Some of these results are doubtful; see the notes after them.", "values": {"electron_phonon_coupling_lambda": 0.48, "lambda_by_the_element_that_moves": {"Tb": 0.16, "Sn": 0.19, "Ge": 0.14}, "three_lowest_branches_share_of_lambda_percent": 26, "most_strongly_coupled_share_of_the_zone_that_gives_half_of_lambda_percent": 42, "superconducting_temperature_without_4f_moments_K": 0.74, "superconducting_temperature_at_other_mu_star_without_4f_moments_K": {"0.10": 1.3, "0.16": 0.36}, "superconducting_temperature_anisotropic_without_4f_moments_K": 0.8, "superconducting_temperature_by_mcmillans_formula_without_4f_moments_K": 0.85, "superconducting_temperature_by_allen_and_dynes_formula_without_4f_moments_K": 0.86, "superconducting_gap_without_4f_moments_meV": 0.11, "london_penetration_depth_without_4f_moments_nm": 46, "coherence_length_without_4f_moments_nm": 980, "sommerfeld_coefficient_with_phonon_enhancement_mJ_per_K2_per_mol_of_formula_units": 4.3, "states_of_both_spins_at_fermi_level_per_eV_per_atom": 0.41, "plasma_energy_eV": 5.3, "root_mean_square_fermi_speed_1e6_m_per_s": 0.78, "coupling_weighted_logarithmic_mean_phonon_energy_meV": 12, "coupling_weighted_root_mean_square_phonon_energy_meV": 14, "lambda_times_mean_square_phonon_energy_meV2": 94, "phonon_energy_below_which_half_of_lambda_lies_meV": 13, "highest_phonon_energy_meV": 25}, "structure": {"cell": {"a": 4.249, "b": 16.724, "c": 4.033}, "sites": [["Tb", "4c", 0, 0.0959, 0.25], ["Sn", "4c", 0, 0.7441, 0.25], ["Ge", "4c", 0, 0.4503, 0.25]], "relaxed_in": "r²SCAN", "starting_structure": "a calculated one from the Materials Project"}, "ground_state": {"method": "r²SCAN", "program": "our DFT code", "energy_above_hull_meV_per_atom": 0, "magnetic_order_without_4f_moments": "none"}, "notes_on_the_results": {"notes": ["The anisotropic transition temperature is from equations that let the gap vary over the Fermi surface, and follow the density of states away from the Fermi level. At a quarter of that temperature, the middle 90% of the states at the Fermi level have gaps of 0.103 to 0.138 meV, a spread of 29% of their mean. With a transition under 1 K, that spread is unsure, and isn't among the values.", "With an eighth of the points on the mesh for the Fermi surface, λ comes out within 1%, and the transition within 0.1 K. The full mesh's density of states is within 3% of the converged one. The phonons' own mesh wasn't refined. The phonons were calculated directly at none of the wavevectors that would double the primitive cell, so an instability there could be missed."]}, "run_times": {"this_property": ["Our DFT code, r²SCAN single point, 2 runs (6 atoms): 5 s (64 k-points) and 15 s (576 k-points) on 4 vCPUs (Intel Xeon).", "Our DFT code, r²SCAN relaxation (6 atoms, 270 k-points, 2 steps): 12 s on 4 vCPUs (Intel Xeon).", "Our DFT code, r²SCAN DFPT electron–phonon coupling with its ground state, Boltzmann resistivity and Eliashberg equations (6 atoms, 405 k-points, 15-point q-mesh, 7,680-point fine k- and q-mesh): 16 min on 60 vCPUs (Intel Xeon).", "Together these used 16 vCPU-hours."]}}